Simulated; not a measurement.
{"material": "amorphous SiO₂/largely crystalline HfO₂ with an oxide layer of 75% Zr and 25% Sr", "family": "dipole layers between amorphous silica and largely crystalline hafnia", "design": {"dopant": "Sr", "codopant": "Zr", "share": 75}, "added_cations_1e14_per_cm2": {"Sr": 1.81, "Zr": 5.44}, "method": "Learned potentials made this structure. NEP89 quenched the two films, and PET-MAD relaxed them, and then, with every mass set to 25 u, melted the middle of the stack at 5000 K, held it at 3200 K for 4.5 ps, cooled it to 1400 K in 9 ps and then to 100 K, and relaxed it. r²SCAN at 500 eV (PAW, Γ point, dipole correction) then relaxed it for up to 12 steps, towards 0.12 eV/Å. Atoms tagged 0 stayed where the potentials put them, and those tagged 2 moved as one body. The undoped stacks' and crystalline oxides' values were calculated beforehand in the DFT code, with the same PAW files. A threshold shift is the vacuum step of a blank, which is the same stack with a layer of HfO₂, less this stack's.", "check_against_measurements": "This method missed its check: for six elements, differences between mean shifts were 0.32 V off, where 0.25 was allowed and predicting no change gives 0.44. That supports a large change's direction, and not its size. The other quantities are unchecked. Measured with Sr alone, in other stacks: the most negative of five caps of unknown dose (Kirsch et al., Applied Physics Letters, 2008), whose shifts were 0.25 to 0.6 V in size (Sivasubramani et al., VLSI Symposium 2007). No measured shift was compared for Zr.", "limits": "There is no silicon channel, gate metal or fixed charge, and the layer was put at the interface by hand. The potentials have no explicit long-range electrostatics. PET-MAD's energies favour large dipoles more than r²SCAN's do, so it probably exaggerates differences between layers. The slab's free faces can set its gap. The melt's height is fixed by an assumed volume for each oxide, which the added thickness mostly repeats.", "note": "This is one small glass. Its step scatters from glass to glass by 0.6 to 1.2 V, depending on the layer, so only the mean of many is a prediction. A state's shares are as the DFT code divides it among the atoms, and another division would give other shares.", "zero_of_the_shifts": "The blank only adds HfO₂ to HfO₂, which should shift nothing, yet its vacuum step lies 0.26 ± 0.05 V from that of the stack with no layer, for an unknown cause. So the zero of these shifts is unsure by about that much, and those from the blank were mostly more negative than the measured ones.", "threshold_shift_of_all_cells_V": {"mean": -0.429, "standard_error": 0.064, "cells": 127, "mean_from_the_stack_with_no_layer": -0.161}, "r2SCAN": {"vacuum_step_hafnia_less_silica_eV": -0.726, "slab_gap_eV": 3.694, "highest_filled_state_shares": {"O": 0.95, "Si": 0.0, "Hf": 0.05, "Sr": 0.0, "Zr": 0.0}, "lowest_empty_state_shares": {"O": 0.37, "Si": 0.06, "Hf": 0.01, "Sr": 0.01, "Zr": 0.55}, "threshold_shift_V": -1.135, "largest_force_left_eV_per_angstrom": 0.132, "dopants": {"Sr": {"effective_coordination_number": 5.04, "oxygen_bond_angstrom": 2.58, "share_of_its_oxygens_on_Si": 0.4, "share_of_its_oxygens_on_Hf": 0.5}, "Zr": {"effective_coordination_number": 4.62, "oxygen_bond_angstrom": 2.03, "share_of_its_oxygens_on_Si": 0.33, "share_of_its_oxygens_on_Hf": 0.43}}, "Si_O_Si_bridges": 42, "oxygens_on_one_Si": 12, "O_O_bonds": 0}, "structure_from_the_learned_potentials": {"cell_angstrom": [10.5, 10.5, 29.0], "elements": "O O O O Si O Si O O O O O Si O O Si Si Si O Si Si O O O Si O Si O O Si O O O Si O O O O O Si Si O O Si O O O O O Si Si O O O O O O Si Si O Si O O O Si Si O O Si O O Si O Hf Hf O O O O O O O O O O O O Hf O O Hf Hf O O O Hf Hf O O Hf O Hf Hf O Hf Hf Hf Hf O O Hf O Hf O O O O O O O O O O Hf O O O O Hf Hf Hf Hf O O O O Hf O Hf O O Hf O O O O Sr O Zr O O Zr Zr Zr O Zr O O O O O O Zr O Sr O", "tags": "0100111100100001010001101111000100100000111011001000101111110001101011012121122222111221122212221112111211211122221211112111212221121222222121111111111111111111111111", "positions_angstrom": [[7.958, 3.794, 7.607], [6.225, 8.344, 9.95], [5.118, 6.359, 5.307], [9.864, 5.05, 6.056], [2.88, 9.596, 9.622], [0.392, 3.014, 9.298], [2.637, 4.631, 10.984], [5.869, 5.383, 14.082], [9.252, 0.925, 7.759], [0.346, 1.408, 5.626], [0.981, 4.755, 11.124], [6.62, 9.999, 7.621], [1.799, 3.466, 8.57], [5.679, 4.941, 7.396], [5.818, 0.955, 5.448], [0.859, 10.062, 16.932], [1.825, 1.175, 6.303], [5.787, 6.873, 13.494], [1.164, 7.209, 6.514], [4.845, 2.131, 5.999], [5.746, 4.946, 5.763], [6.543, 3.336, 9.688], [7.101, 3.389, 12.162], [1.703, 10.051, 6.309], [0.922, 0.576, 14.159], [1.905, 6.958, 12.794], [7.008, 7.215, 10.822], [6.567, 5.658, 10.588], [5.318, 7.782, 7.637], [0.31, 5.913, 7.088], [3.46, 8.271, 5.962], [0.655, 10.372, 12.628], [8.858, 8.914, 8.788], [5.643, 9.071, 8.57], [4.453, 7.123, 12.609], [2.117, 8.838, 8.388], [7.311, 4.863, 5.299], [4.976, 3.59, 5.247], [1.847, 2.175, 7.591], [2.095, 8.552, 6.789], [9.698, 7.64, 9.38], [1.164, 5.982, 18.714], [7.526, 0.533, 9.878], [9.296, 1.217, 6.129], [0.42, 7.912, 10.333], [2.954, 3.687, 9.671], [4.357, 10.012, 8.888], [9.771, 6.56, 8.114], [3.057, 4.164, 12.457], [6.4, 3.652, 8.08], [5.002, 7.804, 6.037], [8.697, 2.614, 5.553], [10.447, 4.466, 13.787], [8.28, 0.032, 5.58], [9.992, 0.213, 10.218], [9.028, 6.968, 15.229], [3.177, 6.095, 10.6], [8.85, 0.024, 9.07], [10.46, 3.576, 10.706], [3.165, 8.668, 10.922], [6.719, 10.214, 5.984], [3.318, 1.574, 5.725], [5.481, 2.404, 7.509], [2.06, 0.381, 10.312], [0.672, 0.664, 11.168], [8.514, 4.124, 6.111], [6.308, 4.67, 17.135], [6.064, 8.851, 5.359], [7.314, 4.252, 10.817], [6.982, 7.395, 12.442], [1.253, 4.799, 7.821], [3.133, 7.272, 11.722], [6.33, 2.484, 21.929], [9.473, 9.619, 19.588], [7.795, 2.482, 23.322], [10.214, 1.577, 14.496], [9.104, 2.443, 18.41], [1.077, 5.985, 21.932], [1.078, 9.489, 21.929], [1.08, 2.488, 21.939], [9.053, 9.498, 21.732], [3.841, 7.738, 23.688], [0.058, 0.759, 20.079], [10.322, 4.067, 20.139], [4.975, 0.544, 20.144], [6.647, 4.23, 23.751], [3.804, 9.499, 21.733], [0.715, 2.403, 18.82], [4.36, 10.219, 15.287], [3.84, 4.236, 23.699], [5.217, 7.733, 22.223], [7.8, 5.982, 23.321], [3.885, 6.016, 18.142], [1.402, 7.737, 23.741], [9.056, 2.486, 21.74], [5.211, 0.735, 22.221], [2.331, 4.747, 17.236], [4.835, 9.466, 18.231], [5.12, 0.768, 12.305], [10.461, 0.738, 22.224], [6.245, 2.395, 18.752], [6.025, 5.772, 18.75], [3.188, 9.83, 19.395], [6.653, 7.733, 23.747], [2.827, 6.139, 19.819], [6.317, 9.456, 19.645], [7.8, 9.486, 23.318], [4.189, 2.642, 19.192], [2.613, 8.021, 20.011], [3.925, 3.3, 17.255], [2.55, 5.985, 23.318], [6.327, 9.484, 21.933], [2.548, 2.486, 23.326], [9.087, 4.237, 23.695], [2.592, 1.277, 19.241], [1.396, 0.735, 23.75], [1.154, 5.872, 15.695], [7.249, 9.689, 16.428], [0.674, 1.112, 17.268], [4.956, 4.417, 20.046], [9.087, 0.734, 23.696], [5.567, 2.395, 14.96], [7.818, 0.362, 19.754], [5.209, 4.217, 15.617], [6.644, 0.735, 23.747], [6.438, 7.28, 17.297], [3.838, 0.738, 23.695], [1.399, 4.239, 23.753], [10.465, 7.738, 22.219], [7.862, 2.764, 19.805], [9.719, 5.87, 19.523], [10.464, 4.234, 22.227], [8.422, 3.604, 15.264], [9.054, 5.988, 21.735], [9.092, 7.739, 23.688], [3.807, 5.982, 21.735], [2.549, 9.489, 23.316], [3.805, 2.49, 21.741], [5.212, 4.231, 22.226], [7.708, 4.857, 19.587], [6.328, 5.981, 21.936], [8.351, 7.946, 16.872], [5.567, 7.609, 20.122], [9.11, 6.134, 17.635], [0.914, 9.877, 15.268], [2.39, 3.819, 19.19], [10.072, 7.886, 12.588], [9.971, 9.279, 17.495], [4.281, 1.155, 14.069], [5.787, 7.905, 14.688], [0.553, 3.808, 17.147], [9.046, 2.85, 13.592], [5.45, 8.897, 16.331], [1.855, 5.183, 13.872], [7.95, 8.415, 18.953], [9.761, 5.146, 15.91], [8.587, 7.136, 10.52], [3.274, 4.715, 15.257], [10.217, 7.77, 20.156], [2.117, 9.454, 17.712], [8.107, 1.118, 12.889], [0.203, 2.241, 11.678], [6.797, 1.378, 11.533], [2.303, 1.384, 14.0], [7.57, 1.687, 16.695], [8.96, 4.186, 10.748]]}, "structure_after_r2SCAN": {"cell_angstrom": [10.5, 10.5, 29.0], "elements": "O O O O Si O Si O O O O O Si O O Si Si Si O Si Si O O O Si O Si O O Si O O O Si O O O O O Si Si O O Si O O O O O Si Si O O O O O O Si Si O Si O O O Si Si O O Si O O Si O Hf Hf O O O O O O O O O O O O Hf O O Hf Hf O O O Hf Hf O O Hf O Hf Hf O Hf Hf Hf Hf O O Hf O Hf O O O O O O O O O O Hf O O O O Hf Hf Hf Hf O O O O Hf O Hf O O Hf O O O O Sr O Zr O O Zr Zr Zr O Zr O O O O O O Zr O Sr O", "tags": "0100111100100001010001101111000100100000111011001000101111110001101011012121122222111221122212221112111211211122221211112111212221121222222121111111111111111111111111", "positions_angstrom": [[7.958, 3.794, 7.607], [6.253, 8.391, 9.934], [5.118, 6.359, 5.307], [9.864, 5.05, 6.056], [2.874, 9.653, 9.582], [0.401, 3.018, 9.289], [2.74, 4.698, 10.812], [6.024, 5.488, 13.898], [9.252, 0.925, 7.759], [0.346, 1.408, 5.626], [1.087, 4.754, 11.07], [6.62, 9.999, 7.621], [1.799, 3.466, 8.57], [5.679, 4.941, 7.396], [5.818, 0.955, 5.448], [1.008, 10.189, 16.678], [1.825, 1.175, 6.303], [5.681, 6.934, 13.318], [1.164, 7.209, 6.514], [4.845, 2.131, 5.999], [5.746, 4.946, 5.763], [6.56, 3.403, 9.692], [7.18, 3.452, 12.136], [1.703, 10.051, 6.309], [0.978, 0.715, 14.015], [2.018, 6.959, 12.646], [7.034, 7.308, 10.858], [6.631, 5.736, 10.618], [5.318, 7.782, 7.637], [0.31, 5.913, 7.088], [3.46, 8.271, 5.962], [0.759, 10.459, 12.518], [8.858, 8.914, 8.788], [5.643, 9.071, 8.57], [4.578, 6.959, 12.137], [2.117, 8.838, 8.388], [7.311, 4.863, 5.299], [4.976, 3.59, 5.247], [1.847, 2.175, 7.591], [2.095, 8.552, 6.789], [9.708, 7.646, 9.391], [1.319, 6.127, 18.385], [7.514, 0.559, 9.83], [9.296, 1.217, 6.129], [0.464, 7.914, 10.294], [3.03, 3.674, 9.568], [4.357, 10.012, 8.888], [9.771, 6.56, 8.114], [3.283, 4.266, 12.241], [6.4, 3.652, 8.08], [5.002, 7.804, 6.037], [8.697, 2.614, 5.553], [10.522, 4.446, 13.605], [8.28, 0.032, 5.58], [9.988, 0.229, 10.19], [9.189, 7.069, 14.91], [3.08, 6.182, 10.298], [8.838, 0.023, 9.061], [10.498, 3.635, 10.684], [3.15, 8.764, 10.896], [6.719, 10.214, 5.984], [3.318, 1.574, 5.725], [5.481, 2.404, 7.509], [2.059, 0.473, 10.187], [0.691, 0.734, 11.073], [8.514, 4.124, 6.111], [6.477, 4.828, 16.892], [6.064, 8.851, 5.359], [7.363, 4.33, 10.806], [6.953, 7.606, 12.459], [1.253, 4.799, 7.821], [3.15, 7.283, 11.5], [6.51, 2.638, 21.584], [9.617, 9.766, 19.26], [7.974, 2.636, 22.976], [10.158, 1.56, 14.377], [9.266, 2.562, 18.093], [1.256, 6.138, 21.587], [1.257, 9.643, 21.583], [1.259, 2.641, 21.593], [9.232, 9.651, 21.386], [4.021, 7.892, 23.342], [0.225, 0.887, 19.74], [10.505, 4.212, 19.8], [5.137, 0.712, 19.802], [6.827, 4.384, 23.406], [3.984, 9.652, 21.387], [0.892, 2.546, 18.529], [4.434, 10.478, 15.206], [4.019, 4.39, 23.353], [5.397, 7.886, 21.877], [7.979, 6.135, 22.975], [4.035, 6.145, 17.835], [1.582, 7.891, 23.395], [9.235, 2.639, 21.394], [5.391, 0.888, 21.876], [2.494, 4.886, 16.932], [4.981, 9.593, 17.924], [5.08, 0.88, 12.227], [10.641, 0.891, 21.878], [6.413, 2.516, 18.403], [6.196, 5.926, 18.475], [3.341, 9.966, 19.115], [6.832, 7.886, 23.402], [2.965, 6.282, 19.509], [6.47, 9.619, 19.329], [7.979, 9.64, 22.972], [4.369, 2.76, 18.898], [2.768, 8.154, 19.734], [4.074, 3.407, 16.961], [2.729, 6.138, 22.972], [6.506, 9.638, 21.587], [2.728, 2.64, 22.981], [9.266, 4.39, 23.35], [2.751, 1.408, 18.947], [1.575, 0.888, 23.405], [1.287, 5.964, 15.397], [7.365, 9.686, 15.857], [0.878, 1.254, 16.96], [5.142, 4.546, 19.718], [9.266, 0.888, 23.351], [5.762, 2.509, 14.74], [7.969, 0.523, 19.429], [5.375, 4.306, 15.415], [6.824, 0.888, 23.401], [6.593, 7.409, 16.93], [4.017, 0.891, 23.349], [1.578, 4.392, 23.407], [10.644, 7.891, 21.874], [8.017, 2.894, 19.471], [9.882, 6.008, 19.198], [10.643, 4.388, 21.881], [8.501, 3.696, 15.108], [9.234, 6.141, 21.39], [9.271, 7.892, 23.343], [3.986, 6.136, 21.39], [2.728, 9.643, 22.971], [3.984, 2.643, 21.395], [5.391, 4.385, 21.881], [7.882, 4.994, 19.286], [6.508, 6.134, 21.59], [8.485, 8.076, 16.535], [5.74, 7.759, 19.779], [9.237, 6.27, 17.327], [1.096, 9.952, 15.038], [2.56, 3.956, 18.882], [10.198, 8.015, 12.626], [10.075, 9.468, 17.172], [4.286, 1.384, 13.977], [5.111, 7.872, 14.464], [0.704, 3.94, 16.857], [9.061, 2.904, 13.438], [5.514, 8.983, 16.028], [1.956, 5.162, 13.644], [8.076, 8.605, 18.583], [9.887, 5.217, 15.663], [8.617, 7.211, 10.575], [3.417, 4.751, 14.974], [10.354, 7.921, 19.806], [2.221, 9.548, 17.49], [8.096, 1.157, 12.766], [0.199, 2.287, 11.631], [6.765, 1.456, 11.455], [2.28, 1.651, 13.873], [7.773, 1.656, 16.405], [9.013, 4.268, 10.707]]}, "run_times": ["melt and quench of 2 cells with the learned potential PET-MAD, 64 runs (166 atoms): 2,000 to 5,212 s each on 4 vCPUs (AMD EPYC, Intel Xeon).", "r²SCAN relaxation, 128 runs (166 atoms): 101 to 847 s each on 16 vCPUs (AMD EPYC, Intel Xeon).", "HSE06 single point, 4 runs (166 atoms): 490 to 643 s each on 16 vCPUs (AMD EPYC)."]}